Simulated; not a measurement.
{"formula": "Cs2CaPuBr6", "space_group": "Fm-3m", "property": "relaxed structure and formation energy", "method": {"name": "r²SCAN+U (U = 1 eV on Pu)", "program": "dft", "known_error": "On 18 oxides and halides of Np and Pu in our tests, each left out of the fit of its elements' energies, it missed measured formation enthalpies by 0.04 eV per atom on average, but, partly against estimated enthalpies, it put some halides 0.05 to 0.27 too low."}, "notes": ["A learned potential took the relaxation's first steps, and DFT finished it. No distortion of lower symmetry was looked for, except any that an order of spins or orbitals brings, so the crystal may be unstable against one.", "The values with spin–orbit coupling rest on a further run, with no atom moved and the spins started along c. All the others leave it out.", "The hull is built from a list of measured and predicted phases of these elements, in the same method. Most of those were relaxed by a learned potential and then loosely by DFT, which in a few left the potential's cell as it was.", "The energies of the metals with a U, and of O₂, F₂ and Cl₂, each have a shift that is fitted to measured formation enthalpies.", "The density takes Pu's mass number as 244.", "The formation energy is relative to bcc Cs, fcc Ca, Pu's fitted energy and solid Br₂.", "Our list of phases has no other structure of this formula, so none was compared.", "In our tests, r²SCAN+U put plutonium's dihalides, Pu₂Cl₅ and Pu₂Br₅ 40 to 110 meV per atom below mixtures of the metal and the trihalide. That is doubtful, since a study of the phase diagram of Pu and PuCl₃ found no lower chloride (Los Alamos report LADC-5728).", "The moments on plutonium are the spins alone, without the orbital moment, which opposes the spin and is usually as large or larger. The real moments on plutonium, and their order, may be quite different, or they may vanish. With five 5f electrons plutonium's real moment is about 1 μB at most, and with six it is zero, so a larger spin here doesn't mean a larger real moment.", "Plutonium has no stable isotope, so this crystal is radioactive.", "Its two gaps alone don't show whether spin–orbit coupling has inverted the bands.", "The formation energy isn't corrected for spin–orbit coupling.", "In our tests on NpO₂ and PuO₂, the gap in r²SCAN+U was 0.9 to 1.4 eV too narrow (against the measured gaps in McCleskey et al., J. Appl. Phys. 113, 013515, 2013).", "With spin–orbit coupling a gap in r²SCAN+U is usually too narrow, unless the bands are inverted, so it needn't be nearer the real one than the gap without.", "r²SCAN+U can choose the wrong magnetic order, or give one to a crystal that really has none."], "caution": "Some of these results are doubtful; see the notes after them.", "structure": {"cell": {"a": 11.656}, "sites": [["Cs", "8c", 0.25, 0.25, 0.25], ["Ca", "4a", 0, 0, 0], ["Pu", "4b", 0.5, 0.5, 0.5], ["Br", "24e", 0.2447, 0, 0]], "relaxed_in": "r²SCAN+U (U = 1 eV on Pu)", "before_relaxation": {"source": "a calculated one from the Alexandria database", "space_group": "Fm-3m", "cell": {"a": 11.704}, "sites": [["Cs", "8c", 0.25, 0.25, 0.25], ["Ca", "4a", 0, 0, 0], ["Pu", "4b", 0.5, 0.5, 0.5], ["Br", "24e", 0.2464, 0, 0]]}}, "values": {"formation_energy_eV_per_atom": -2.103, "energy_above_hull_meV_per_atom": 4, "band_gap_eV": 0.8, "gap_is_direct": true, "least_direct_gap_eV": 0.8, "density_g_per_cm3": 4.32, "volume_Å3_per_atom": 39.59, "magnetic_order": "ferromagnetic", "kind_of_order_is_decided_in_this_method": false, "net_moment_μB_per_formula_unit": 6.0, "band_gap_with_spin_orbit_eV": 0.43, "dimensions_of_bonding": 3, "is_polar": false, "nearest_neighbours_Å": {"Ca–Br": 2.85, "Pu–Br": 2.98, "Cs–Br": 4.12}, "neighbours": {"Cs": "12 Br at 4.12 Å [CsBr₁₂ cuboctahedron]", "Ca": "6 Br at 2.85 Å [CaBr₆ octahedron]", "Pu": "6 Br at 2.98 Å [PuBr₆ octahedron]", "Br": "1 Ca at 2.85 Å, 1 Pu at 2.98 Å and 4 Cs at 4.12 Å"}, "lowest_mixture_of_other_formulas": [{"formula": "Cs3Ca2Br7", "space_group": "I4/mmm", "share_of_atoms": 0.48, "formation_energy_eV_per_atom": -2.222, "structure_is_by_analogy": true}, {"formula": "Cs4Pu6Br19", "space_group": "I23", "share_of_atoms": 0.387, "formation_energy_eV_per_atom": -2.036, "structure_is_from": "Alexandria"}, {"formula": "Cs4Ca3Br10", "space_group": "I4/mmm", "share_of_atoms": 0.113, "formation_energy_eV_per_atom": -2.232, "structure_is_from": "Alexandria"}, {"formula": "Pu", "share_of_atoms": 0.02}], "energy_above_that_mixture_meV_per_atom": 4}, "notes_on_the_results": {"notes": ["Through its 6 Br, Ca shares corners with 6 Pu. Through its 6 Br, Pu shares corners with 6 Ca. That count leaves out Cs.", "The lowest calculated mixture of competing phases rests on the fitted energy of Pu, with which that metal's compounds can be off by 1 eV for each of its atoms. Alloys and other metal-rich compounds of Pu are left out in r²SCAN+U, and one of them might lower the mixture.", "The magnetic order is undecided, since the lowest states are too close to rank with confidence. The spins lie 8.2 Å or more apart and hardly couple, so they would be paramagnetic at all but the lowest temperatures.", "The gap depends on the order: in r²SCAN+U and on the same k-points, another state, with opposed spins and no net moment, has a gap that is 0.06 eV wider.", "An order of the f orbitals strains the crystal by up to 0.3% and shifts atoms by up to 0.03 Å, which is averaged out in the structure that is given.", "Occupations of the f shells' natural orbitals, out of 1 for each spin, with U = 1 eV on Pu: Pu, majority 1.00 × 2, 0.99 × 2, 0.98 × 2, 0.02 and minority 0.02 × 3, 0.01 × 3, 0.00. These 5f orbitals are found without spin–orbit coupling, which would mix them, so the real states are combinations of them.", "The electrons with a U may settle in several states, and this is the lowest that a search found in this cell. The orbitals with a U have less symmetry than the starting structure, and the atoms were free to follow.", "The band gap is direct, at Γ. Both edges of the gap belong to the majority spin."]}, "run_times": {"relaxation_and_ground_state": ["The learned potential PET-OMat, first guess at the structure, which DFT may not use (10 atoms): 13 s on 4 vCPUs (AMD EPYC).", "r²SCAN+U single point, 11 runs (spin-polarised): from 14 s (10 atoms, 3×3×3 k-mesh) to 1.7 min (10 atoms, 128 k-points) on 4 vCPUs (Intel Xeon), summing to 6.7 min.", "r²SCAN+U single point, 2 runs (20 atoms, 32 k-points, spin-polarised, light settings): 21 s each on 16 vCPUs (Intel Xeon).", "r²SCAN+U search for the lowest filling of the orbitals, 3 runs (10 atoms, spin-polarised, light settings): from 16 s (9 k-points) to 2.9 min (2×2×2 k-mesh) on 4 vCPUs (Intel Xeon), summing to 3.7 min.", "r²SCAN+U relaxation, 6 runs (spin-polarised): from 31 s (10 atoms, 4×4×4 k-mesh, 2 steps) to 2.0 min (20 atoms, 64 k-points, 2 steps) on 16 vCPUs (Intel Xeon), summing to 6.9 min.", "r²SCAN+U single point with band energies (10 atoms, 128 k-points, bands at 60 k-points, spin-polarised): 33 s on 16 vCPUs (Intel Xeon).", "r²SCAN+U single point with band energies, 2 runs (10 atoms, spin-polarised): 66 s (3×3×3 k-mesh, bands at 10 k-points) and 2.3 min (128 k-points, bands at 3 k-points) on 4 vCPUs (Intel Xeon).", "r²SCAN+U+SOC single point with band energies, 2 runs (10 atoms, 3×3×3 k-mesh): 2.5 min (bands at 10 k-points) and 6.7 min (with a search for the band edges over many further k-points) on 16 vCPUs (Intel Xeon).", "Together these used 5.6 vCPU-hours."]}}